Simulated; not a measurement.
{"formula": "CaGe2", "space_group": "R-3m", "property": "Seebeck coefficient against doping and temperature", "of": {"carriers": "electrons"}, "method": {"name": "Boltzmann equation at a constant relaxation time, on r²SCAN's bands with spin–orbit coupling", "program": "The DFT code and BoltzTraP2 26.3.1", "known_error": "In our tests on six undoped semimetals at 300 K, it had the wrong sign in four, and missed the measured coefficients by 9 to 177 μV/K. In later tests with the DFT code on ScAs and WSi₂, whose bands overlap by over 1 eV, it had the right signs, and missed their small coefficients by up to 7 μV/K. Our only test on a doped crystal whose bands overlap by over 0.1 eV in r²SCAN was Cu₃SbSe₄, which is really a semiconductor, and there it missed measured coefficients by up to 340 μV/K. Our checks add no k-points between the lines that a note describes, so a value can occasionally be off by several times what they show, above all where many bands cross near an edge, as in a supercell."}, "notes": ["Each mass is that of one parabolic band with as many electrons and the same conductivity or Seebeck coefficient. Those are of the electrons alone, and count the undoped crystal's own among them.", "The values without an axis are for grains of all orientations side by side.", "While one sign of carrier conducts, the coefficient depends on how the relaxation time changes with energy, and not on its length. The second set of values has scattering in proportion to the density of states, which in doped crystals missed measurements by more, nearly always falling short, and sometimes had the wrong sign. Among undoped semimetals it had the measured sign in CoSi, NbP, NbAs, TaAs and ScAs, but on r²SCAN's bands not in Fe₂VAl.", "Doping only moves the Fermi level in the static crystal's bands, which is crude at 10²¹ per cm³. Phonon drag and polarons are left out, and whether the crystal can be so doped or so heated isn't calculated."], "caution": "Some of these results are doubtful; see the notes after them.", "structure": {"cell": {"a": 3.999, "c": 30.387}, "sites": [["Ca", "6c", 0, 0, 0.0808], ["Ge", "6c", 0, 0, 0.1847], ["Ge", "6c", 0, 0, 0.3502]], "relaxed_in": "r²SCAN", "starting_structure": "a calculated one from the Materials Project"}, "values": {"net_doping_per_cm3": [1e+18, 1e+19, 1e+20, 1e+21], "seebeck_coefficient_microvolt_per_K": {"300 K": [-45, -45, -46, -38], "600 K": [-65, -66, -71, -74], "900 K": [-74, -75, -83, -99]}, "seebeck_coefficient_with_scattering_by_density_of_states_microvolt_per_K": {"300 K": [49, 46, 27, -5], "600 K": [72, 72, 69, 13], "900 K": [64, 64, 67, 42]}, "seebeck_coefficient_by_axis_microvolt_per_K": {"a": {"300 K": [-60, -60, -59, -44], "600 K": [-90, -90, -94, -82], "900 K": [-105, -106, -112, -110]}, "c": {"300 K": [-7, -7, -7, -6], "600 K": [-1, -1, -5, -28], "900 K": [5, 4, -2, -41]}}, "conductivity_over_relaxation_time_1e18_per_ohm_m_s": {"300 K": [44, 44, 49, 96], "600 K": [46, 46, 50, 95], "900 K": [49, 50, 53, 94]}, "conductivity_over_relaxation_time_by_axis_1e18_per_ohm_m_s": {"a": {"300 K": [47, 48, 55, 120], "600 K": [49, 50, 56, 120], "900 K": [53, 54, 59, 120]}, "c": {"300 K": [37, 37, 38, 41], "600 K": [39, 39, 39, 43], "900 K": [42, 42, 42, 46]}}, "undoped_seebeck_coefficient_microvolt_per_K": {"300 K": -45, "600 K": -65, "900 K": -74}, "undoped_seebeck_coefficient_with_scattering_by_density_of_states_microvolt_per_K": {"300 K": 49, "600 K": 72, "900 K": 64}, "undoped_seebeck_coefficient_by_axis_microvolt_per_K": {"a": {"300 K": -60, "600 K": -90, "900 K": -105}, "c": {"300 K": -7, "600 K": -1, "900 K": 5}}, "undoped_conductivity_over_relaxation_time_1e18_per_ohm_m_s": {"300 K": 44, "600 K": 46, "900 K": 49}, "undoped_conductivity_over_relaxation_time_by_axis_1e18_per_ohm_m_s": {"a": {"300 K": 47, "600 K": 49, "900 K": 53}, "c": {"300 K": 37, "600 K": 39, "900 K": 42}}, "undoped_carriers_of_each_sign_per_cm3": {"300 K": 2.4e+20, "600 K": 2.6e+20, "900 K": 3.1e+20}, "fermi_level_above_the_conduction_band_bottom_eV": {"300 K": [0.08, 0.08, 0.09, 0.21], "600 K": [0.05, 0.05, 0.07, 0.2], "900 K": [0.02, 0.02, 0.04, 0.17]}, "conductivity_mass_in_electron_masses": {"300 K": [0.34, 0.34, 0.35, 0.41], "600 K": [0.37, 0.37, 0.38, 0.42], "900 K": [0.41, 0.41, 0.41, 0.45]}, "seebeck_mass_in_electron_masses": {"300 K": [1.8, 1.8, 1.7, 1.9], "600 K": [1.8, 1.8, 1.8, 2.0], "900 K": [1.9, 1.9, 1.9, 2.1]}, "highest_power_factor_over_relaxation_time_1e10_W_per_m_K2_s": {"300 K": 14, "600 K": 52, "900 K": 92}, "doping_at_that_power_factor_per_cm3": {"300 K": 1e+21, "600 K": 1e+21, "900 K": 1e+21}, "seebeck_coefficient_at_that_power_factor_microvolt_per_K": {"300 K": -38, "600 K": -74, "900 K": -99}, "with_a_coefficient_of_at_least_100_microvolt_per_K": {"highest_power_factor_over_relaxation_time_1e10_W_per_m_K2_s": {"900 K": null}, "doping_at_that_power_factor_per_cm3": {"900 K": null}, "seebeck_coefficient_at_that_power_factor_microvolt_per_K": {"900 K": null}}, "overlap_of_these_bands_eV": 0.52}, "ground_state": {"method": "r²SCAN", "program": "dft", "energy_above_hull_meV_per_atom": 0, "magnetic_order": "none"}, "notes_on_the_results": {"notes": ["The undoped crystal's own electrons and holes change the coefficient by 10 μV/K or more up to 10²¹ per cm³ at 300 K, up to 10²¹ at 600 K and up to 10²¹ at 900 K, and the second set's often at heavier doping and lower temperature too. Those values hang on the overlap, and on giving electrons and holes the same relaxation time. r²SCAN can close a real gap. HSE06 gives these bands no gap.", "The bands have an overlap of 0.52 eV, against an overlap of 0.53 eV without spin–orbit coupling. A narrow gap or an overlap can change much with the method, and these results with it.", "Within 0.3 eV of their bottom, the conduction bands have minima at a point near k = (0, 0.38, 0.23) (6 valleys), at the zone-boundary point k = (0, 0.5, 1) (3 valleys, 0.02 eV higher), at a point near k = (0, 0.43, 0.3) (6 valleys, 0.20 eV higher) and at a point near k = (0.35, 0.3, 0.5) (2 valleys, 0.29 eV higher). Here k is in the reciprocal axes of the conventional cell. Valleys with a barrier of under 15 meV between them count as one. Where two bands cross, the interpolation can make the crossing look like a valley.", "The sums count the calculated bands' states within 1.2 eV of the band edges, with BoltzTraP2's limit on the Fermi function's argument (fd._FD_XMAX) set to 60. For the second set, our script finds the mean squared velocity at each energy in bins of 0.005 meV, on up to eight randomly shifted k-meshes.", "BoltzTraP2 interpolated the bands from 3,277 k-points that symmetry leaves distinct, and misses further points near the edges by about 1 meV. The crystal's lattice planes lie up to 10.1 Å apart, so each k-point near a band edge was put on a line of 16 across the zone, at right angles to those planes. As a check, the sums were repeated with lines of half as many, and with a Fourier series that is smoother from one line to the next, and on a coarser mesh of the interpolated bands, each time with other random shifts. That changes the given tables of Seebeck coefficients and conductivities by 2% or less, with a coefficient's size taken as at least 86 μV/K and at most 500. Any that it changes by over 5%, or doesn't give, is null, as is an axis's coefficient wherever its conductivity is. So is any mass or power factor that rests on one, or itself changes by over 10%, or whose best doping isn't settled.", "If the real crystal has a gap, even HSE06 may leave it too narrow or closed, since the structure was relaxed without one, which can move the bonds that set it.", "The undoped values hang on the overlap, and the coefficient above all on the assumption that electrons and holes have the same relaxation time. At 300, 600 and 900 K the two sets disagree even in its sign, so the bands alone don't settle it.", "The highest power factor is sought among the dopings of 10¹⁷ to 10²¹ per cm³ that give the coefficient the carriers' own sign, and leave the Fermi level within 0.5 eV of the overlap. At 300, 600 and 900 K it is still rising at one of those limits. At 300, 600 and 900 K its coefficient is under 100 μV/K in size, so the carriers' own conduction of heat would leave a poor thermoelectric."]}, "run_times": {"this_property": ["r²SCAN+SOC single point with band energies, 4 runs (6 atoms, 432 k-points): from 13 s (bands at 42 k-points) to 40 s (bands at 260 k-points) on 16 vCPUs, summing to 83 s.", "r²SCAN+SOC single point with band energies, 11 runs (6 atoms, 432 k-points): from 76 s to 4.7 min (both of those: bands at 233 k-points) on 4 vCPUs (Intel Xeon), summing to 35 min.", "BoltzTraP2, band interpolation and Boltzmann transport, 2 runs (6 atoms, 7 bands, 3,277 irreducible k-points): 3.3 to 4.0 min each on 16 vCPUs (AMD EPYC).", "BoltzTraP2, band interpolation and Boltzmann transport, 2 runs (6 atoms, 7 bands): 2.1 min (2,325 irreducible k-points) and 2.9 min (3,277 irreducible k-points) on 4 vCPUs (AMD EPYC).", "BoltzTraP2, band interpolation and search for valleys (6 atoms, 7 bands, 717 irreducible k-points): 34 s on 4 vCPUs (AMD EPYC).", "Together these used 5.0 vCPU-hours."]}}